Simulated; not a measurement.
{"formula": "Co2Pt3Cu", "space_group": "P4/mmm", "property": "Bader charges", "method": {"name": "r²SCAN, with Bader's analysis of the density", "program": "our DFT code", "known_error": "In our tests on over 100 crystals, our DFT code's and VASP's mean charges of an element differed by 0.01 e in the median, and by about 0.3 e at most, in perchlorates, where our DFT code's match a calculation with all the electrons."}, "notes": ["Sites are numbered by element in the order of the structure's list, and are given only where an element's atoms differ by 0.05 e or more.", "A Bader charge is not an oxidation state: in a salt it's usually smaller, and in an alloy it also counts how the atoms share the space.", "Our own script averages the atoms' charges, and gives any maximum of the density on a bond between two like atoms of a non-metal or metalloid to those atoms.", "Electrons between the atoms, as in an electride, count as an atom's unless the density has a maximum there.", "The values leave out spin–orbit coupling.", "The remaining notes are on the crystal's structure and ground state.", "r²SCAN puts the magnetic metals Cr, Fe and Co too low in energy beside many of their compounds, so one that has been made can seem unstable, most of all where that element is among its competing phases.", "r²SCAN can give a metal moments that are too large, or that the real one lacks, and can choose the wrong order."], "values": {"mean_charges_e": {"Co": 0.61, "Pt": -0.52, "Cu": 0.36}, "charges_of_unlike_sites_e": {"Pt1": -0.58, "Pt2": -0.5}, "mean_basin_volumes_Å3": {"Co": 9.9, "Pt": 16.8, "Cu": 10.3}}, "structure": {"cell": {"a": 2.704, "c": 10.981}, "sites": [["Co", "2g", 0, 0, 0.1688], ["Pt", "1c", 0.5, 0.5, 0], ["Pt", "2h", 0.5, 0.5, 0.3316], ["Cu", "1b", 0, 0, 0.5]], "relaxed_in": "r²SCAN", "starting_structure": "a calculated one from the Alexandria database"}, "ground_state": {"method": "r²SCAN", "program": "our DFT code", "energy_above_hull_meV_per_atom": 1, "magnetic_order": "ferromagnetic"}, "run_times": {"this_property": ["Our DFT code, r²SCAN single point with Bader charges (6 atoms, 1,296 k-points, spin-polarised): 66 s on 4 vCPUs (AMD EPYC)."]}}